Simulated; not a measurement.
{"formula": "C7H8BBrO3", "space_group": "P-1", "property": "spin–orbit splittings at the band edges", "method": {"name": "r²SCAN with spin–orbit coupling", "program": "dft", "known_error": "In our tests on 11 semiconductors with no atom heavier than tellurium, r²SCAN's split-off energies were typically 5% under the measured ones (in Carrier and Wei, arXiv:cond-mat/0403409), while its gaps are usually too narrow, and its spin splittings have had only one test against measurement (Sakano et al., arXiv:1205.3005)."}, "notes": ["The bands, and so the gap, were made self-consistent with spin–orbit coupling, with no atom moved.", "The crystal has an inversion, which with time reversal keeps every level twofold, so no band's spins are split.", "Coordinates of k are in the reciprocal axes of the conventional cell.", "The remaining notes are on the crystal's structure and ground state.", "In a crystal of molecules, the gap in r²SCAN+rVV10 was typically 35 to 45% narrower than by G₀W₀ in our tests."], "structure": {"cell": {"a": 7.395, "b": 7.8, "c": 8.143, "alpha": 69.29, "beta": 70.87, "gamma": 87.76}, "sites": [["C", "2i", 0.0064, 0.2521, 0.321], ["C", "2i", 0.0578, 0.7446, 0.3716], ["C", "2i", 0.067, 0.2203, 0.4753], ["C", "2i", 0.0658, 0.2206, 0.0263], ["C", "2i", 0.1727, 0.6853, 0.6786], ["C", "2i", 0.2349, 0.681, 0.3723], ["C", "2i", 0.2937, 0.6514, 0.5242], ["H", "2i", 0.0139, 0.7693, 0.2515], ["H", "2i", 0.0617, 0.8756, 0.9191], ["H", "2i", 0.0332, 0.3595, 0.9552], ["H", "2i", 0.1836, 0.181, 0.929], ["H", "2i", 0.2229, 0.6662, 0.7943], ["H", "2i", 0.343, 0.1291, 0.2391], ["H", "2i", 0.4343, 0.6076, 0.523], ["H", "2i", 0.4168, 0.0401, 0.6492], ["B", "2i", 0.2617, 0.1398, 0.487], ["O", "2i", 0.1314, 0.2157, 0.1744], ["O", "2i", 0.3008, 0.105, 0.6469], ["O", "2i", 0.3924, 0.1024, 0.3416], ["Br", "2i", 0.4024, 0.6384, 0.158]], "relaxed_in": "r²SCAN+rVV10", "starting_structure": "a measured one from the Crystallography Open Database"}, "values": {"r²SCAN_gap_without_the_coupling_eV": 3.46, "r²SCAN_gap_with_the_coupling_eV": 3.45, "valence_top_at": "near k = (−0.17, 0.37, 0.38)", "conduction_bottom_at": "zone-boundary point k = (0, 0.5, 0)", "valence_spin_splitting_meV": 0, "valence_spin_splitting_coefficient_α_eV_Å": 0, "conduction_spin_splitting_meV": 0, "conduction_spin_splitting_coefficient_α_eV_Å": 0}, "ground_state": {"method": "r²SCAN+rVV10", "program": "dft", "energy_above_hull_meV_per_atom": 222, "magnetic_order": "none"}, "notes_on_the_results": {"notes": ["Without the coupling, neither edge is a threefold level that lies clear of the other bands, so no split-off energy is given.", "The remaining notes are on the crystal's structure and ground state.", "Its volume ends 6% smaller than in the measured structure from which it began. The calculation leaves out thermal and zero-point expansion."]}, "run_times": {"this_property": ["r²SCAN single point, 2 runs (40 atoms): 6 s (3×3×3 k-mesh) and 13 s (100 k-points) on 16 vCPUs (AMD EPYC).", "r²SCAN single point with band energies, 3 runs (40 atoms, 3×3×3 k-mesh): from 7 s (bands at 15 k-points) to 12 s (bands at 126 k-points) on 16 vCPUs (AMD EPYC), summing to 28 s.", "r²SCAN+SOC single point with band energies (40 atoms, 3×3×3 k-mesh, with a search for the band edges over many further k-points): 21 s on 16 vCPUs (AMD EPYC).", "Together these used 18 vCPU-minutes."]}}